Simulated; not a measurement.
{"title": "NF₃ breaking its N–F bond, on bare monoclinic HfO₂(001)", "sort": "an etchant's dissociation", "process": "chemical etching, by neutral molecules or atoms in a vacuum, with no ions, light or solvent", "equation": "the surface + NF₃(g) → F (on 2 Hf) + NF₂ (on 1 Hf)", "notation": "A star marks an atom that is bound to the rest of the solid, a dot a dangling bond, and (g) one molecule or atom in the gas.", "surface": "bare monoclinic HfO₂(001).", "molecules": ["NF₃, nitrogen trifluoride"], "series": [{"series": "A molecule breaks one of its bonds on a bare surface (the surface: bare monoclinic HfO₂(001))", "what_changes": "the etchant", "here": "NF₃"}, {"series": "A molecule breaks one of its bonds on a bare surface (the etchant: NF₃)", "what_changes": "the surface and its site", "here": "bare monoclinic HfO₂(001)"}], "method": {"slab": "The slab was cut from the bulk crystal, with 4 trilayers, of which the lowest is held. Its back is bare and relaxed. For this record DFT relaxed all but the 24 held atoms of the slab's 96 (Hf₃₂O₆₄), in a periodic cell of 10.18 by 10.37 Å at 90° (1.06 nm²) that is 25 Å high.", "dft": "Plane-wave PAW DFT, with a cutoff of 570 eV (around which the plane waves fade out), the Γ point alone, Gaussian smearing of 0.01 eV and a dipole correction. Each gas is one molecule in a box, at the same cutoff. Structures were converged on r²SCAN+rVV10's own forces, to 0.03 eV/Å unless a doubt says otherwise, by our optimiser, in which a learned potential only chooses the next point. Each energy is then a single point with a search for lower electronic states, magnetic ones included. The values in HSE06-D3(BJ), rev-vdW-DF2 and RPBE are such single points on r²SCAN+rVV10's structures, and not those methods' own minima or saddles. RPBE has no dispersion term, so can put a state that dispersion binds, as it does a large adsorbed molecule, far too high.", "search": "Paths were searched with the potential PET-MAD (PET-MAD-S 1.6, learned from r²SCAN without spin), with D3(BJ) added. From 9 choices of reacting atoms it relaxed 112 poses with the bonds half made, tried to climb from 16 of them to saddles, and drove the bonds from 10 other starts, and found 7 paths, repeats included. 4 of the lowest paths were then tried in DFT. The record gives one that runs downhill from the gas if there is one, and otherwise the lowest, preferring those without side reactions. Each saddle has a negative curvature in DFT, and was followed down on both sides. A lower path, or another reaction altogether, may exist. Any barrier between the gas and the path's start wasn't searched for in DFT. Beside those counts, a second search from 40 new starts, with another learned potential, offered DFT no further path. The lowest product was sought from poses of the whole gas, and then by 661 relaxations in another learned potential, with the fragments set down at random sites or as in like cases' products. DFT relaxed 6 of the forms that those searches gave. The times that are listed leave out those searches' runs on the potentials.", "zero_point_terms": "They are harmonic, from the vibrations of 11 atoms at and around the reacting bonds, with all the others held.", "warnings": "The optimiser's points go through the program's interface for dynamics, which can warn of a trajectory's energy whenever the search jumps to an unrelated structure. A real change of electronic state at a given structure shows against its single point, and is then listed as a doubt."}, "known_errors": ["This sort of step hasn't been checked against measurements. Where 17 saddles from the same search were set against experiments, mostly for small molecules on silicon and metals, r²SCAN+rVV10's energy from the gas was off by 0.38 eV on average (70% of their mean size), and too low in 16.", "In a random 44 steps with a whole barrier, a harder search from another seed moved that by a mean 0.04 eV (3%), and lowered no highest saddle by over 0.05 eV, but in two it found only a barrier 0.3 or 0.5 eV (5 or 48%) higher. Of eight with a partial or stray path, it lowered one by 1.05 eV (75% of those barriers' mean). Of 11 with no barrier, it gave a saddle in one. ", "Energies are electronic ones, extrapolated to no smearing, with no zero-point, thermal or entropy terms and no spin–orbit coupling. They hold for this slab and coverage, and the slab's size wasn't varied for this case.", "The usual search tries only some starts, at nearby pairs of sites, so for a dissociation it can miss a much easier route, such as an attack from another side or by a farther atom."], "reacting_bonds": {"mechanism_searched": "One N–F bond parts. The halves were drawn towards open atoms of the surface, but are free to end anywhere, or to part further.", "site_and_mechanism": "with F drawn to Hf and N to O", "bonds_to_break": ["F98–N97"], "pairs_that_the_search_drew_together": ["Hf85–F98", "O92–N97"]}, "outcome": "One saddle was found on the path. The lowest product found with no other bond of the gas parted is F (on 2 Hf) + NF₂ (on 1 Hf and 1 O).", "values": [{"quantity": "barrier", "definition": "The energy of the saddle less that of the path's start.", "eV": {"r²SCAN+rVV10": 0.11, "HSE06-D3(BJ)": 0.43, "rev-vdW-DF2": 0.04, "RPBE": 0.16}, "agreement": "The slab's 3 methods with dispersion span 0.39 eV, or 355% of r²SCAN+rVV10's value.", "zero_point_term_to_add_eV": {"r²SCAN+rVV10": -0.03}}, {"quantity": "saddle's energy from the gas", "definition": "The energy of the saddle less that of the reactants apart. It's negative where the saddle lies below the gas's level.", "eV": {"r²SCAN+rVV10": -0.41, "HSE06-D3(BJ)": 0.21, "rev-vdW-DF2": -0.29, "RPBE": 0.4}, "agreement": "The slab's 3 methods with dispersion disagree on the sign, and span 0.62 eV, or 151% of r²SCAN+rVV10's value. RPBE, without dispersion, has the opposite sign to r²SCAN+rVV10.", "zero_point_term_to_add_eV": {"r²SCAN+rVV10": -0.01}}, {"quantity": "reverse barrier", "definition": "The energy of the saddle less that of the path's end.", "eV": {"r²SCAN+rVV10": 1.05, "HSE06-D3(BJ)": 1.36, "rev-vdW-DF2": 0.49, "RPBE": 0.53}, "agreement": "The slab's 3 methods with dispersion span 0.87 eV, or 83% of r²SCAN+rVV10's value.", "zero_point_term_to_add_eV": {"r²SCAN+rVV10": -0.01}}, {"quantity": "largest rise", "definition": "Each method's own largest rise from one state to a later one, between the reactants and the products, among the states that it calculated. In r²SCAN+rVV10 it's from the path's start to the saddle.", "eV": {"r²SCAN+rVV10": 0.11, "HSE06-D3(BJ)": 0.43, "rev-vdW-DF2": 0.04, "RPBE": 0.4}, "agreement": "The slab's 3 methods with dispersion span 0.39 eV, or 355% of r²SCAN+rVV10's value.", "zero_point_term_to_add_eV": {"r²SCAN+rVV10": -0.03}}, {"quantity": "adsorption energy", "definition": "The energy of the path's start less that of the reactants apart. It's negative where the gas binds, before it reacts. Only places near the reacting sites were searched.", "eV": {"r²SCAN+rVV10": -0.51, "HSE06-D3(BJ)": -0.22, "rev-vdW-DF2": -0.33, "RPBE": 0.24}, "agreement": "The slab's 3 methods with dispersion agree on the sign, and span 0.29 eV, or 57% of r²SCAN+rVV10's value. RPBE, without dispersion, has the opposite sign to r²SCAN+rVV10.", "zero_point_term_to_add_eV": {"r²SCAN+rVV10": 0.02}}, {"quantity": "reaction energy", "definition": "The energy of the path's end less that of the reactants apart. It's negative where the step releases energy. The product is the minimum in which this path ends, and may not be the lowest.", "eV": {"r²SCAN+rVV10": -1.45, "HSE06-D3(BJ)": -1.15, "rev-vdW-DF2": -0.78, "RPBE": -0.13}, "agreement": "The slab's 3 methods with dispersion agree on the sign, and span 0.67 eV, or 46% of r²SCAN+rVV10's value. RPBE, without dispersion, has the same sign as r²SCAN+rVV10.", "zero_point_term_to_add_eV": {"r²SCAN+rVV10": -0.01}}, {"quantity": "reaction energy to the lowest product found", "definition": "The energy of the same bond's splitting, to the lowest product of a separate search over sites and conformers, which a learned potential proposed and DFT relaxed. No path to that product was calculated. This case's series take this value. In it N97 is bonded to O90, F99, F100 and Hf87; F98 is bonded to Hf85 and Hf82. The lowest product also has Hf87–O92 formed, and Hf85–O92 parted, which its energy includes.", "eV": {"r²SCAN+rVV10": -3.77, "HSE06-D3(BJ)": -3.65, "rev-vdW-DF2": -3.28, "RPBE": -2.33}, "agreement": "The slab's 3 methods with dispersion agree on the sign, and span 0.49 eV, or 13% of r²SCAN+rVV10's value. RPBE, without dispersion, has the same sign as r²SCAN+rVV10."}], "rate_constants": {"about": "log₁₀ of rates in s⁻¹ over one saddle at one site, by harmonic transition-state theory. Each takes its method's energies, and r²SCAN+rVV10's quantum vibrations of the atoms that the zero-point terms cover, with those under 50 cm⁻¹ raised to that. The spread is that of the methods with dispersion. It isn't the whole error, since tunnelling, other paths, anharmonic motion and the other atoms' entropy are left out. None is given where a barrier is too low for the theory, or from a molecule that the method binds by under 3kT. They haven't been checked against measurements, and aren't rates of growth or etching.", "tables": [{"of": "From the gas over the saddle. It's for a free site and an ideal gas at 1 Torr, and holds while adsorbed molecules mostly desorb again. None is given where they would mostly fill the site.", "rates": [{"celsius": 25, "log10_per_second": {"r²SCAN+rVV10": null, "HSE06-D3(BJ)": -2.3, "rev-vdW-DF2": null, "RPBE": -5.5}}, {"celsius": 250, "log10_per_second": {"r²SCAN+rVV10": null, "HSE06-D3(BJ)": -0.4, "rev-vdW-DF2": 4.3, "RPBE": -2.3}}, {"celsius": 600, "log10_per_second": {"r²SCAN+rVV10": 4.3, "HSE06-D3(BJ)": 0.8, "rev-vdW-DF2": 3.6, "RPBE": -0.3}, "spread_in_decades": 3.5}]}, {"of": "From the path's start over the saddle. The molecule can desorb instead, so this doesn't rank gases by how readily they react.", "rates": [{"celsius": 25, "log10_per_second": {"r²SCAN+rVV10": 11.2, "HSE06-D3(BJ)": 5.7, "rev-vdW-DF2": null, "RPBE": null}}, {"celsius": 250, "log10_per_second": {"r²SCAN+rVV10": 11.8, "HSE06-D3(BJ)": 8.8, "rev-vdW-DF2": null, "RPBE": null}}, {"celsius": 600, "log10_per_second": {"r²SCAN+rVV10": 12.2, "HSE06-D3(BJ)": null, "rev-vdW-DF2": null, "RPBE": null}}]}, {"of": "Backwards from the path's end over the saddle.", "rates": [{"celsius": 25, "log10_per_second": {"r²SCAN+rVV10": -5.3, "HSE06-D3(BJ)": -10.6, "rev-vdW-DF2": 4.1, "RPBE": 3.4}, "spread_in_decades": 14.7}, {"celsius": 250, "log10_per_second": {"r²SCAN+rVV10": 2.3, "HSE06-D3(BJ)": -0.7, "rev-vdW-DF2": 7.6, "RPBE": 7.3}, "spread_in_decades": 8.3}, {"celsius": 600, "log10_per_second": {"r²SCAN+rVV10": 6.3, "HSE06-D3(BJ)": 4.5, "rev-vdW-DF2": 9.5, "RPBE": 9.3}, "spread_in_decades": 5.0}]}]}, "notes": ["In the potential, 1 of the 7 paths that were found reached the product with no saddle.", "rev-vdW-DF2's values are less sure, since the program warned of the path's end (changed order)."], "states": {"about": "All of these are r²SCAN+rVV10's, unless a key names another method. An atom's number is its place in the cell, and a bonded neighbour is any atom within about 1.3 times the sum of the covalent radii, which at a saddle can be a mere contact. Energies count from the surface before the step, with any arriving gas far away. An imaginary wavenumber is from DFT's curvature along a direction that the optimiser's model gave, so its size is a lower limit. Atoms' moments are Hirshfeld's. A slab's gap and edges are those of the whole thin slab at its k-points, surface states and underside included, so they aren't the material's own. Where a molecule has no bound empty level, its LUMO is a state of its box. The dipole is the whole cell's, and is positive where its positive end is on top.", "in_order": [{"state": "the surface before the step", "is": "a minimum", "bonded_neighbours_Å": {"Hf85": "O77 1.95, O93 1.98, O74 2.06, O92 2.08, O69 2.26", "O92": "Hf84 1.99, Hf85 2.08"}, "bader_charges_e": {"Hf85": 2.65, "O92": -1.32}, "gap_eV": {"r²SCAN+rVV10": 4.24, "HSE06-D3(BJ)": 5.33}, "band_edges_from_the_vacuum_eV": {"r²SCAN+rVV10": {"highest_filled": -7.39, "lowest_empty": -3.15}, "HSE06-D3(BJ)": {"highest_filled": -8.09, "lowest_empty": -2.75}}, "dipole_e_Å": 0.0}, {"state": "the arriving gas", "is": "a molecule of NF₃", "lengths_Å": {"F98–N97": 1.38}, "bonded_neighbours_Å": {"N97": "F99 1.38, F100 1.38, F98 1.38", "F98": "N97 1.38"}, "bader_charges_e": {"N97": 0.88, "F98": -0.29}, "homo_lumo_gap_eV": {"r²SCAN+rVV10": 8.08, "HSE06-D3(BJ)": 9.71}}, {"state": "the path's start", "is": "a minimum", "energy_eV": -0.51, "lengths_Å": {"F98–N97": 1.53, "Hf85–F98": 2.41, "O92–N97": 2.84}, "bonded_neighbours_Å": {"Hf85": "O77 1.96, O93 2.00, O74 2.06, O92 2.11, O69 2.26, F98 2.41", "O92": "Hf84 1.98, Hf85 2.11", "N97": "F99 1.34, F100 1.35, F98 1.53", "F98": "N97 1.53, Hf85 2.41"}, "bader_charges_e": {"Hf85": 2.68, "O92": -1.32, "N97": 0.9, "F98": -0.42, "sum over the atoms from the gas": -0.03}, "gap_eV": {"r²SCAN+rVV10": 2.69, "HSE06-D3(BJ)": 4.07}, "dipole_e_Å": 0.32}, {"state": "the saddle", "is": "a saddle", "energy_eV": -0.41, "lengths_Å": {"F98–N97": 1.82, "Hf85–F98": 2.3, "O92–N97": 2.84}, "imaginary_wavenumber_per_cm": 414, "bonded_neighbours_Å": {"Hf85": "O77 1.98, O93 2.00, O74 2.08, O92 2.12, O69 2.24, F98 2.30", "O92": "Hf84 1.98, Hf85 2.12", "N97": "F99 1.32, F100 1.33", "F98": "Hf85 2.30, Hf82 2.38"}, "bader_charges_e": {"Hf85": 2.69, "O92": -1.32, "N97": 0.87, "F98": -0.55, "sum over the atoms from the gas": -0.16}, "moments_muB": {"cell": 0.0, "N97": 0.14, "O90": -0.13}, "gap_eV": {"r²SCAN+rVV10": 0.23, "HSE06-D3(BJ)": 1.13}, "dipole_e_Å": 0.46, "other_bonds_since_the_reactants": "Hf82–F98 formed"}, {"state": "the path's end", "is": "a minimum", "energy_eV": -1.45, "lengths_Å": {"F98–N97": 3.93, "Hf85–F98": 2.13, "O92–N97": 3.39}, "bonded_neighbours_Å": {"Hf85": "O77 2.02, O93 2.02, O74 2.10, O92 2.11, O69 2.28, F98 2.13", "O92": "Hf84 1.97, Hf85 2.11", "N97": "F99 1.34, F100 1.34, Hf86 2.69", "F98": "Hf82 2.10, Hf85 2.13"}, "bader_charges_e": {"Hf85": 2.73, "O92": -1.31, "N97": 0.54, "F98": -0.76, "sum over the atoms from the gas": -0.78}, "moments_muB": {"cell": 0.0, "O90": 0.86, "N97": -0.67, "F100": -0.14, "F99": -0.14}, "gap_eV": {"r²SCAN+rVV10": 1.1, "HSE06-D3(BJ)": 2.47}, "dipole_e_Å": 0.06, "other_bonds_since_the_reactants": "Hf82–F98 and Hf86–N97 formed"}]}, "structures": {"about": "Positions in Å of the reacting groups and the atoms that hold them, with the vacuum along +z. The minima and saddles are r²SCAN+rVV10's. The slab is periodic in its plane, so two bonded atoms may be printed a cell apart.", "the path's start": "O69 2.85 1.21 13.35; O74 3.16 -1.30 13.95; O77 5.22 1.53 14.29; Hf82 1.59 -2.38 14.85; Hf84 6.70 -2.39 14.81; Hf85 3.95 0.24 15.07; Hf86 3.98 5.42 15.03; O92 5.56 -1.00 15.65; O93 2.74 1.57 15.93; N97 3.91 -1.92 17.77; F98 3.03 -1.01 16.92; F99 2.99 -2.39 18.61; F100 4.55 -0.99 18.51", "the saddle": "O69 2.84 1.21 13.35; O74 3.18 -1.31 13.88; O77 5.20 1.53 14.30; Hf82 1.65 -2.38 14.87; Hf84 6.68 -2.38 14.81; Hf85 3.91 0.23 15.07; Hf86 3.99 5.39 15.01; O92 5.53 -1.00 15.64; O93 2.74 1.61 15.93; N97 3.86 -2.00 17.71; F98 2.78 -1.12 16.54; F99 2.92 -2.46 18.51; F100 4.31 -0.93 18.37", "the path's end": "O69 2.80 1.22 13.37; O74 3.26 -1.31 13.76; O77 5.17 1.52 14.30; Hf82 1.80 -2.48 14.81; Hf84 6.67 -2.42 14.81; Hf85 3.88 0.19 15.10; Hf86 4.04 5.37 15.06; O92 5.53 -1.01 15.60; O93 2.74 1.65 15.93; N97 5.12 -3.93 17.29; F98 2.60 -1.12 16.20; F99 5.90 -4.59 18.15; F100 4.52 -2.99 18.04"}, "run_times": ["search for the step's paths with the learned potential PET-MAD and D3(BJ) (100 atoms): 2,431 s on 16 vCPUs (Intel Xeon).", "starts for a second search with the learned potential PET-MAD and D3(BJ) (100 atoms): 433 s on 8 vCPUs (AMD EPYC).", "searches for saddles and their ends with a learned potential, and not DFT (100 atoms): 133 s on one shared H100.", "r²SCAN+rVV10 relaxation, with the learned potential PET-MAD choosing the steps, 10 runs (96 to 100 atoms): 59 to 514 s each on 16 vCPUs (AMD EPYC, AMD EPYC 9755, Intel Xeon, Intel Xeon 6975P-C).", "r²SCAN+rVV10 single point, with a search for lower electronic states, 16 runs (96 to 100 atoms): 85 to 447 s each on 16 vCPUs (AMD EPYC, AMD EPYC 9755, Intel Xeon).", "r²SCAN+rVV10 relaxation of a molecule in the DFT code, with the learned potential PET-MAD choosing the steps (4 atoms): 17 s on 8 vCPUs (AMD EPYC).", "r²SCAN+rVV10 single point of a molecule in the DFT code, with a search for lower electronic states (4 atoms): 14 s on 8 vCPUs (AMD EPYC).", "r²SCAN+rVV10 search for saddles and their ends in the DFT code, with the learned potential PET-MAD choosing the steps, 2 runs (100 atoms): 2,038 to 6,646 s each on 16 vCPUs (Intel Xeon).", "rev-vdW-DF2 single point, with a search for lower electronic states, 2 runs (96 to 100 atoms): 56 to 84 s each on 16 vCPUs (AMD EPYC, AMD EPYC 9755).", "RPBE single point, with a search for lower electronic states, 2 runs (96 to 100 atoms): 45 to 74 s each on 16 vCPUs (AMD EPYC 9755, Intel Xeon).", "HSE06-D3(BJ) single point, with a search for lower electronic states (100 atoms): 19 s on one H100.", "ωB97M-V single point, with a search for lower electronic states (100 atoms): 41 s on one H100.", "rev-vdW-DF2 single point of a molecule in the DFT code, with a search for lower electronic states (4 atoms): 11 s on 8 vCPUs (AMD EPYC).", "RPBE single point of a molecule in the DFT code, with a search for lower electronic states (4 atoms): 6 s on 8 vCPUs (AMD EPYC).", "HSE06-D3(BJ) single point of a molecule in the DFT code, with a search for lower electronic states (4 atoms): 12 s on 8 vCPUs (AMD EPYC).", "HSE06-D3(BJ) single point, with a search for lower electronic states (96 atoms): 21 s on one H200.", "rev-vdW-DF2 single points on 3 structures in the DFT code, with a search for lower electronic states (100 atoms): 334 s on 16 vCPUs (AMD EPYC).", "RPBE single points on 3 structures in the DFT code, with a search for lower electronic states (100 atoms): 443 s on 16 vCPUs (Intel Xeon).", "HSE06-D3(BJ) single points on 3 structures in the DFT code, with a search for lower electronic states (100 atoms): 51 s on one H200.", "r²SCAN+rVV10 force constants by finite differences in the DFT code, 4 runs (96 to 100 atoms): 280 to 3,898 s each on 16 vCPUs (AMD EPYC, Intel Xeon).", "r²SCAN+rVV10 force constants by finite differences in the DFT code (4 atoms): 47 s on 8 vCPUs (AMD EPYC)."]}